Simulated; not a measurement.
{"formula": "MnSn2F11", "space_group": "C2", "property": "band gap", "method": {"name": "HSE06, without phonons or spin–orbit coupling, but for the values that name the coupling", "program": "dft", "known_error": "In our tests on 44 magnetic insulators of 3d metals, HSE06 missed the measured gap, mostly an edge of absorption, by 0.7 eV on average, and was usually too wide."}, "notes": ["Excitations within a partly filled d shell can absorb light far below this gap.", "That is with the moments along c, and is only an estimate, since a magnet's band edges may be other states in the two methods.", "The remaining notes are on the crystal's structure and ground state.", "r²SCAN+U can choose the wrong magnetic order, or give one to a crystal that really has none."], "values": {"band_gap_eV": 2.91, "gap_type": "direct", "valence_top_at": "Γ", "conduction_bottom_at": "Γ", "least_direct_gap_eV": 2.91, "band_gap_with_spin_orbit_eV": 2.91, "sizes_of_the_largest_moments_within_atomic_spheres_μB": {"Mn": 3.29}}, "structure": {"cell": {"a": 13.084, "b": 7.839, "c": 9.233, "beta": 131.18}, "sites": [["Mn", "2a", 0, 0, 0], ["Mn", "2b", 0, 0.3288, 0.5], ["Sn", "4c", 0.2304, 0.7888, 0.9376], ["Sn", "4c", 0.2494, 0.4886, 0.4442], ["F", "4c", 0.0547, 0.7025, 0.7313], ["F", "4c", 0.0784, 0.4929, 0.1918], ["F", "4c", 0.0906, 0.0059, 0.2569], ["F", "4c", 0.1064, 0.1267, 0.5224], ["F", "4c", 0.1022, 0.3284, 0.7626], ["F", "4c", 0.1132, 0.1912, 0.0254], ["F", "4c", 0.1396, 0.8472, 0.0481], ["F", "4c", 0.1434, 0.465, 0.5383], ["F", "4c", 0.1982, 0.8578, 0.6933], ["F", "4c", 0.2147, 0.7411, 0.467], ["F", "4c", 0.2522, 0.5464, 0.0527]], "relaxed_in": "r²SCAN+U (U = 1.7 eV on Mn)", "starting_structure": "a calculated one from the Alexandria database"}, "ground_state": {"method": "r²SCAN+U", "program": "dft", "energy_above_hull_meV_per_atom": 67, "band_gap_eV": 1.3, "band_gap_with_spin_orbit_eV": 1.3, "magnetic_order": "ferromagnetic"}, "notes_on_the_results": {"notes": ["Both edges belong to the majority spin.", "Spin–orbit coupling doesn't change the gap in r²SCAN+U on this structure, and so is taken not to change HSE06's."]}, "run_times": {"this_property": ["HSE06 single point with band energies (28 atoms, 3×3×3 k-mesh, bands at 5 k-points, spin-polarised): 1.7 min on 16 vCPUs (AMD EPYC)."]}}